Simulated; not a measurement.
{"formula": "MgHf8", "space_group": "I4/mmm", "property": "electric field gradients and quadrupole couplings", "method": {"name": "r²SCAN", "program": "dft", "known_error": "In our tests on 74 crystals, 83 quadrupole couplings of various elements lay typically 10% from the measured ones, and within 25% four times in five, though small ones can be far off."}, "notes": ["The gradients are for atoms at rest. Vzz is the tensor's principal value of largest size. A coupling is the size of eQVzz/h, for the isotope's tabulated quadrupole moment Q (Stone, IAEA, INDC(NDS)-0833, 2021). A site's number counts its element's sites in the structure's order.", "Spin–orbit coupling is left out, which can move the gradients at and beside Hf. In our tests it moved some heavy elements' by next to nothing, and Bi's in Bi₂Se₃ by over half."], "caution": "Some of these results are doubtful; see the notes after them.", "values": {"sites": {"Mg": {"Vzz_1e21_V_per_m2": -0.33, "asymmetry": 0.0, "Vzz_axis": "along c", "isotope": "25Mg", "quadrupole_coupling_size_MHz": 1.58, "highest_NQR_line_MHz": 0.475}, "Hf1": {"Vzz_1e21_V_per_m2": 2.62, "asymmetry": 0.35, "isotope": "177Hf", "quadrupole_coupling_size_MHz": 214, "highest_NQR_line_MHz": 45.2}, "Hf2": {"Vzz_1e21_V_per_m2": -4.87, "asymmetry": 0.81, "isotope": "177Hf", "quadrupole_coupling_size_MHz": 396, "highest_NQR_line_MHz": 78.9}}}, "structure": {"cell": {"a": 9.548, "c": 4.405}, "sites": [["Mg", "2a", 0, 0, 0], ["Hf", "8h", 0.3296, 0.3296, 0], ["Hf", "8i", 0.3368, 0, 0]], "relaxed_in": "r²SCAN", "starting_structure": "a calculated one from the Alexandria database"}, "ground_state": {"method": "r²SCAN", "program": "dft", "energy_above_hull_meV_per_atom": 72, "magnetic_order": "none"}, "notes_on_the_results": {"notes": ["At Hf1 and Hf2, a coarser mesh of k-points may change the gradient by up to a quarter, or by 0.04 × 10²¹ V/m² where it is small.", "Where the asymmetry is near 1, Vzz's sign and axis say little."]}, "run_times": {"this_property": ["r²SCAN single point with electric field gradients (9 atoms, 2,187 k-points): 44 s on 16 vCPUs (Intel Xeon).", "r²SCAN single point with electric field gradients (9 atoms, 1,029 k-points): 85 s on 4 vCPUs (Intel Xeon).", "Together these used 17 vCPU-minutes."]}}